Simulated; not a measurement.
{"material": "amorphous SiO₂/largely crystalline HfO₂ with an oxide layer of 50% La and 50% Pa", "family": "dipole layers between amorphous silica and largely crystalline hafnia", "design": {"dopant": "La", "codopant": "Pa", "share": 50}, "added_cations_1e14_per_cm2": {"La": 3.63, "Pa": 3.63}, "method": "Learned potentials made this structure. NEP89 quenched the two films, and PET-MAD relaxed them, and then, with every mass set to 25 u, melted the middle of the stack at 5000 K, held it at 3200 K for 4.5 ps, cooled it to 1400 K in 9 ps and then to 100 K, and relaxed it. r²SCAN at 500 eV (PAW, Γ point, dipole correction) then relaxed it for up to 12 steps, towards 0.12 eV/Å. Atoms tagged 0 stayed where the potentials put them, and those tagged 2 moved as one body. The undoped stacks' and crystalline oxides' values were calculated beforehand in the DFT code, with the same PAW files. A threshold shift is the vacuum step of a blank, which is the same stack with a layer of HfO₂, less this stack's.", "check_against_measurements": "This method missed its check: for six elements, differences between mean shifts were 0.32 V off, where 0.25 was allowed and predicting no change gives 0.44. That supports a large change's direction, and not its size. The other quantities are unchecked. No measured shift was compared for Pa.", "limits": "There is no silicon channel, gate metal or fixed charge, and the layer was put at the interface by hand. The potentials have no explicit long-range electrostatics. PET-MAD's energies favour large dipoles more than r²SCAN's do, so it probably exaggerates differences between layers. The slab's free faces can set its gap. The melt's height is fixed by an assumed volume for each oxide, which the added thickness mostly repeats.", "note": "This is one small glass. Its step scatters from glass to glass by 0.6 to 1.2 V, depending on the layer, so only the mean of many is a prediction. A state's shares are as the DFT code divides it among the atoms, and another division would give other shares.", "zero_of_the_shifts": "The blank only adds HfO₂ to HfO₂, which should shift nothing, yet its vacuum step lies 0.26 ± 0.05 V from that of the stack with no layer, for an unknown cause. So the zero of these shifts is unsure by about that much, and those from the blank were mostly more negative than the measured ones.", "threshold_shift_of_all_cells_V": {"mean": -0.387, "standard_error": 0.07, "cells": 128, "mean_from_the_stack_with_no_layer": -0.122}, "r2SCAN": {"vacuum_step_hafnia_less_silica_eV": 0.936, "slab_gap_eV": 1.941, "highest_filled_state_shares": {"O": 0.95, "Si": 0.0, "Hf": 0.04, "Pa": 0.0, "La": 0.0}, "lowest_empty_state_shares": {"O": 0.09, "Si": 0.0, "Hf": 0.0, "Pa": 0.9, "La": 0.0}, "threshold_shift_V": -1.82, "largest_force_left_eV_per_angstrom": 0.082, "dopants": {"La": {"effective_coordination_number": 5.14, "oxygen_bond_angstrom": 2.413, "share_of_its_oxygens_on_Si": 0.06, "share_of_its_oxygens_on_Hf": 0.88}, "Pa": {"effective_coordination_number": 4.47, "oxygen_bond_angstrom": 2.102, "share_of_its_oxygens_on_Si": 0.26, "share_of_its_oxygens_on_Hf": 0.68}}, "Si_O_Si_bridges": 44, "oxygens_on_one_Si": 8, "O_O_bonds": 0}, "structure_from_the_learned_potentials": {"cell_angstrom": [10.5, 10.5, 30.0], "elements": "O Si O O O O Si O O O Si O O Si O O Si Si Si O O Si O O O Si Si O Si O O O Si O O Si Si O O Si O Si O Si O O O O Si Si O O Si O O Si O O Si O O O O O O O Si O O O Si O O O Hf O O O O O Hf O O Hf O O Hf O O O Hf O O O Hf O O O Hf O Hf O O O O O O O O O O O Hf O O Hf Hf Hf O O Hf O O Hf Hf Hf Hf Hf Hf Hf O O O Hf Hf Hf O O O O O O Hf O O O O Pa Pa O Pa O Pa O O O La La O O La O O O O O La O", "tags": "010010001011001101110100101100110100100110001000000100100001011101101111112212221112112212212112212111222112122222112122222121222111111121111212111111111111111111111111", "positions_angstrom": [[7.891, 5.193, 6.581], [9.442, 1.985, 10.636], [6.822, 0.282, 8.31], [1.609, 0.13, 8.261], [1.729, 1.812, 10.538], [0.536, 1.276, 6.139], [8.693, 3.921, 7.245], [8.406, 7.182, 8.282], [6.049, 0.014, 12.54], [0.491, 7.145, 8.174], [8.821, 4.751, 10.307], [7.877, 1.852, 10.162], [2.058, 3.404, 5.631], [9.74, 7.282, 9.221], [9.829, 6.034, 10.334], [7.442, 7.282, 11.717], [4.563, 2.6, 8.519], [2.327, 8.562, 11.488], [10.424, 10.195, 12.537], [7.302, 4.98, 10.739], [5.439, 8.671, 8.014], [0.775, 0.057, 15.661], [3.94, 5.146, 5.492], [1.858, 6.798, 5.901], [9.022, 9.313, 12.454], [4.308, 0.776, 6.191], [6.282, 6.152, 11.306], [5.479, 2.765, 12.612], [6.03, 9.64, 9.164], [7.02, 7.79, 6.108], [3.61, 0.937, 12.053], [3.729, 8.969, 12.291], [7.302, 1.797, 8.577], [9.564, 8.513, 10.195], [4.41, 7.724, 5.746], [0.564, 7.515, 6.578], [8.257, 8.594, 11.21], [9.622, 7.086, 5.95], [4.414, 2.258, 5.442], [3.137, 2.215, 11.243], [9.065, 6.566, 14.996], [1.221, 1.483, 9.063], [6.127, 2.892, 8.617], [3.434, 6.524, 6.228], [5.664, 5.661, 12.693], [3.928, 3.719, 7.565], [5.436, 10.142, 5.833], [4.317, 1.161, 7.782], [8.194, 6.815, 6.702], [3.628, 3.622, 5.976], [8.135, 2.38, 7.293], [2.85, 8.069, 10.005], [0.884, 2.815, 6.56], [3.536, 6.479, 7.838], [10.124, 1.417, 9.307], [1.424, 10.497, 6.639], [8.848, 4.271, 8.806], [2.868, 0.084, 5.903], [5.616, 8.594, 6.397], [9.769, 1.141, 11.975], [0.703, 9.109, 6.32], [1.612, 7.369, 12.298], [2.887, 3.451, 12.218], [4.849, 10.134, 10.157], [10.112, 3.799, 6.472], [4.061, 2.642, 10.015], [3.585, 6.656, 9.507], [1.507, 2.741, 8.076], [5.146, 6.58, 10.167], [7.174, 9.231, 10.218], [4.672, 10.253, 11.789], [1.163, 9.736, 11.557], [3.094, 5.583, 13.71], [2.707, 3.101, 20.344], [9.951, 0.614, 23.029], [8.204, 9.998, 22.742], [3.036, 8.249, 20.112], [6.452, 9.676, 24.553], [8.202, 7.274, 22.55], [8.199, 2.025, 22.542], [3.671, 1.974, 16.739], [6.645, 9.898, 16.75], [10.074, 3.018, 19.682], [4.701, 8.528, 24.131], [1.454, 5.777, 18.805], [0.248, 4.044, 16.645], [1.2, 8.53, 24.134], [1.2, 4.752, 22.744], [4.711, 5.834, 18.718], [4.7, 9.999, 22.739], [8.2, 3.275, 24.128], [1.141, 1.317, 18.47], [8.202, 4.749, 22.742], [2.024, 6.366, 16.033], [3.08, 4.67, 19.154], [2.952, 1.983, 24.498], [2.956, 7.234, 24.507], [7.478, 3.668, 19.694], [6.451, 5.863, 23.033], [2.29, 0.686, 15.941], [10.069, 2.494, 17.688], [9.965, 6.333, 20.924], [4.699, 4.751, 22.743], [6.448, 7.235, 24.501], [6.45, 1.983, 24.496], [3.053, 5.836, 20.913], [6.012, 7.376, 15.297], [4.697, 7.276, 22.547], [7.184, 5.897, 17.131], [4.699, 2.025, 22.542], [9.947, 1.982, 24.501], [1.2, 10.0, 22.741], [2.95, 0.614, 23.027], [1.198, 7.278, 22.552], [5.621, 4.585, 15.275], [8.256, 1.944, 20.34], [8.202, 8.528, 24.133], [1.822, 4.504, 15.571], [2.95, 9.676, 24.554], [1.197, 2.027, 22.544], [4.699, 3.275, 24.128], [9.952, 9.674, 24.557], [9.948, 7.232, 24.51], [1.1, 1.842, 20.394], [9.95, 5.865, 23.036], [6.326, 8.086, 17.309], [1.199, 3.278, 24.13], [6.453, 0.612, 23.026], [2.95, 5.866, 23.035], [4.461, 1.691, 20.297], [2.83, 0.61, 20.882], [7.784, 1.012, 14.67], [6.398, 1.046, 20.786], [4.492, 4.123, 13.678], [1.286, 7.036, 20.375], [4.786, 7.13, 20.337], [6.45, 4.424, 24.556], [6.487, 6.251, 20.959], [8.323, 7.95, 17.956], [0.928, 9.076, 16.304], [0.438, 8.334, 19.151], [9.95, 4.423, 24.558], [7.449, 1.127, 16.65], [2.949, 4.424, 24.558], [0.654, 4.598, 13.782], [2.7, 5.544, 10.314], [7.848, 3.719, 13.671], [7.269, 1.892, 12.984], [7.354, 5.698, 14.831], [5.683, 2.14, 16.63], [1.556, 5.235, 12.151], [0.474, 10.379, 14.02], [6.436, 4.178, 17.995], [9.9, 0.748, 20.952], [4.008, 0.916, 18.456], [9.642, 3.555, 11.098], [3.638, 7.744, 15.08], [10.348, 7.097, 17.137], [10.072, 0.991, 16.244], [3.294, 3.109, 14.938], [2.466, 9.593, 18.389], [8.124, 3.202, 16.941], [4.183, 8.434, 17.056], [4.89, 3.29, 19.161], [2.875, 3.697, 17.33], [8.411, 1.185, 18.476], [8.278, 7.88, 20.246], [5.992, 8.351, 19.326]]}, "structure_after_r2SCAN": {"cell_angstrom": [10.5, 10.5, 30.0], "elements": "O Si O O O O Si O O O Si O O Si O O Si Si Si O O Si O O O Si Si O Si O O O Si O O Si Si O O Si O Si O Si O O O O Si Si O O Si O O Si O O Si O O O O O O O Si O O O Si O O O Hf O O O O O Hf O O Hf O O Hf O O O Hf O O O Hf O O O Hf O Hf O O O O O O O O O O O Hf O O Hf Hf Hf O O Hf O O Hf Hf Hf Hf Hf Hf Hf O O O Hf Hf Hf O O O O O O Hf O O O O Pa Pa O Pa O Pa O O O La La O O La O O O O O La O", "tags": "010010001011001101110100101100110100100110001000000100100001011101101111112212221112112212212112212111222112122222112122222121222111111121111212111111111111111111111111", "positions_angstrom": [[7.891, 5.193, 6.581], [9.424, 1.985, 10.619], [6.822, 0.282, 8.31], [1.609, 0.13, 8.261], [1.718, 1.834, 10.522], [0.536, 1.276, 6.139], [8.693, 3.921, 7.245], [8.406, 7.182, 8.282], [6.011, 0.021, 12.477], [0.491, 7.145, 8.174], [8.782, 4.75, 10.306], [7.862, 1.854, 10.151], [2.058, 3.404, 5.631], [9.74, 7.282, 9.221], [9.807, 6.025, 10.329], [7.381, 7.268, 11.719], [4.563, 2.6, 8.519], [2.266, 8.578, 11.396], [10.404, 10.179, 12.433], [7.259, 4.984, 10.708], [5.439, 8.671, 8.014], [0.635, 0.04, 15.533], [3.94, 5.146, 5.492], [1.858, 6.798, 5.901], [8.996, 9.308, 12.422], [4.308, 0.776, 6.191], [6.222, 6.126, 11.322], [5.289, 2.718, 12.841], [6.03, 9.64, 9.164], [7.02, 7.79, 6.108], [3.558, 0.928, 12.022], [3.656, 8.965, 12.217], [7.302, 1.797, 8.577], [9.533, 8.502, 10.193], [4.41, 7.724, 5.746], [0.564, 7.515, 6.578], [8.217, 8.566, 11.214], [9.622, 7.086, 5.95], [4.414, 2.258, 5.442], [3.119, 2.23, 11.241], [8.678, 6.727, 14.856], [1.221, 1.483, 9.063], [6.127, 2.892, 8.617], [3.434, 6.524, 6.228], [5.608, 5.603, 12.695], [3.928, 3.719, 7.565], [5.436, 10.142, 5.833], [4.317, 1.161, 7.782], [8.194, 6.815, 6.702], [3.628, 3.622, 5.976], [8.135, 2.38, 7.293], [2.82, 8.067, 9.933], [0.884, 2.815, 6.56], [3.536, 6.479, 7.838], [10.116, 1.437, 9.286], [1.424, 10.497, 6.639], [8.848, 4.271, 8.806], [2.868, 0.084, 5.903], [5.616, 8.594, 6.397], [9.745, 1.138, 11.946], [0.703, 9.109, 6.32], [1.49, 7.418, 12.195], [2.798, 3.471, 12.177], [4.827, 10.14, 10.124], [10.112, 3.799, 6.472], [4.069, 2.643, 10.021], [3.56, 6.645, 9.498], [1.507, 2.741, 8.076], [5.106, 6.565, 10.17], [7.162, 9.201, 10.198], [4.619, 10.243, 11.759], [1.119, 9.77, 11.395], [2.963, 5.669, 13.494], [2.196, 3.028, 20.221], [9.409, 0.458, 22.846], [7.661, 9.842, 22.559], [2.502, 8.119, 20.045], [5.909, 9.52, 24.371], [7.66, 7.119, 22.367], [7.656, 1.869, 22.36], [3.22, 1.965, 16.847], [5.829, 9.922, 16.623], [9.515, 2.92, 19.493], [4.158, 8.373, 23.948], [0.939, 5.746, 18.596], [-0.485, 4.096, 16.482], [0.658, 8.375, 23.952], [0.657, 4.596, 22.562], [4.212, 5.687, 18.543], [4.158, 9.843, 22.556], [7.658, 3.12, 23.946], [0.674, 1.225, 18.342], [7.659, 4.594, 22.559], [1.45, 6.264, 15.793], [2.528, 4.577, 18.986], [2.409, 1.828, 24.315], [2.413, 7.079, 24.324], [6.757, 3.413, 19.538], [5.908, 5.708, 22.85], [2.17, 0.536, 15.858], [9.573, 2.405, 17.5], [9.419, 6.177, 20.725], [4.156, 4.595, 22.56], [5.905, 7.08, 24.319], [5.907, 1.828, 24.313], [2.518, 5.696, 20.725], [5.577, 7.379, 15.222], [4.154, 7.12, 22.364], [6.903, 5.848, 17.038], [4.156, 1.869, 22.359], [9.405, 1.826, 24.318], [0.658, 9.844, 22.559], [2.408, 0.458, 22.844], [0.655, 7.122, 22.369], [5.319, 4.609, 15.35], [7.715, 1.767, 20.171], [7.66, 8.372, 23.95], [1.185, 4.386, 15.539], [2.407, 9.521, 24.372], [0.655, 1.871, 22.362], [4.157, 3.12, 23.945], [9.41, 9.519, 24.375], [9.406, 7.077, 24.328], [0.557, 1.79, 20.244], [9.408, 5.71, 22.853], [5.81, 8.101, 17.218], [0.656, 3.122, 23.948], [5.91, 0.457, 22.844], [2.407, 5.71, 22.852], [3.928, 1.646, 20.142], [2.317, 0.529, 20.685], [7.466, 0.98, 14.741], [5.868, 0.904, 20.594], [4.179, 4.08, 13.804], [0.739, 6.917, 20.227], [4.259, 6.999, 20.195], [5.907, 4.268, 24.373], [5.949, 6.086, 20.758], [7.784, 8.088, 17.764], [0.598, 9.058, 16.2], [-0.134, 8.257, 19.072], [9.407, 4.267, 24.375], [6.803, 1.065, 16.609], [2.406, 4.268, 24.375], [0.457, 4.514, 13.554], [2.643, 5.526, 10.235], [7.692, 3.704, 13.67], [7.144, 1.931, 13.028], [6.985, 5.811, 14.779], [5.166, 2.195, 16.467], [1.465, 5.268, 12.053], [0.527, 10.293, 13.883], [5.931, 4.17, 17.834], [9.378, 0.634, 20.764], [3.625, 0.7, 18.376], [9.593, 3.553, 11.09], [3.051, 7.787, 15.055], [9.842, 7.122, 17.023], [10.03, 1.143, 15.933], [2.868, 3.188, 14.965], [1.977, 9.529, 18.388], [7.578, 3.083, 16.917], [3.633, 8.213, 17.034], [4.168, 3.117, 18.686], [2.011, 3.532, 17.271], [7.988, 1.004, 18.263], [7.769, 7.77, 20.11], [5.471, 8.25, 19.231]]}, "run_times": ["melt and quench of 2 cells with the learned potential PET-MAD, 64 runs (168 atoms): 1,933 to 6,230 s each on 4 vCPUs (AMD EPYC, Intel Xeon).", "r²SCAN relaxation, 128 runs (168 atoms): 371 to 2,107 s each on 16 vCPUs (AMD EPYC, Intel Xeon).", "HSE06 single point, 4 runs (168 atoms): 621 to 896 s each on 16 vCPUs (AMD EPYC, Intel Xeon)."]}